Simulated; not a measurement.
{"formula": "C7H6ClNO5", "space_group": "P2_1", "property": "refractive index and optical absorption", "method": {"name": "r²SCAN+rVV10 by independent particles, moved to HSE06's gap, without excitons, local fields, phonons or spin–orbit coupling", "program": "dft", "known_error": "In our tests on three crystals of molecules or rare-gas atoms the refractive index was 6 to 9% too high, partly because their relaxed cells are denser than the measured ones."}, "notes": ["Local fields, which are strong in a molecule or a molecular ion, would lower the index most along its bonds, and can halve the birefringence, though they hardly changed a carbonate's.", "The onsets rest on HSE06's gap, which is too narrow in such crystals, and leave out excitons, which lower a real edge and so take back much of that error, or reverse it. In our two tests, that gap lay 0.3 and 0.4 eV above the measured edge of absorption.", "Coordinates of k are in the reciprocal axes of the conventional cell.", "The remaining notes are on the crystal's structure and ground state.", "In a crystal of molecules, the gap in r²SCAN+rVV10 was typically 35 to 45% narrower than by G₀W₀ in our tests."], "structure": {"cell": {"a": 5.056, "b": 9.455, "c": 8.228, "beta": 95.99}, "sites": [["C", "2a", -0.0004, 0, 0.2443], ["C", "2a", 0.015, 0.2596, 0.7488], ["C", "2a", 0.0875, 0.6207, 0.196], ["C", "2a", 0.1156, 0.1355, 0.1882], ["C", "2a", 0.1942, 0.5123, 0.648], ["C", "2a", 0.2079, 0.2599, 0.6398], ["C", "2a", 0.2961, 0.3893, 0.5886], ["H", "2a", 0.0202, 0.4188, 0.2185], ["H", "2a", 0.2574, 0.6162, 0.6129], ["H", "2a", 0.2846, 0.1616, 0.5971], ["H", "2a", 0.385, 0.221, 0.0674], ["H", "2a", 0.3682, 0.8614, 0.0484], ["H", "2a", 0.4308, 0.4481, 0.0505], ["O", "2a", 0.0437, 0.0138, 0.7495], ["O", "2a", 0.0255, 0.2483, 0.2316], ["O", "2a", 0.2717, 0.6113, 0.1122], ["O", "2a", 0.3101, 0.1215, 0.0985], ["O", "2a", 0.4842, 0.3539, 0.0192], ["N", "2a", 0.0902, 0.8767, 0.194], ["Cl", "2a", 0.4719, 0.8966, 0.5504]], "relaxed_in": "r²SCAN+rVV10", "starting_structure": "a measured one from the Crystallography Open Database"}, "values": {"refractive_index_at_long_wavelengths": 1.76, "electronic_permittivity": 3.09, "refractive_index_at_589_nm": 1.8, "refractive_index_at_589_nm_by_polarisation": {"at 45° from c": 1.48, "along b": 1.9, "at 39° from a": 1.98}, "birefringence_at_long_wavelengths": 0.457, "birefringence_at_589_nm": 0.5, "abbe_number": 26, "onset_of_direct_absorption_at_1_per_μm_eV": 4.98, "onset_above_band_gap_eV": 0.06, "onset_of_direct_absorption_at_10_per_μm_eV": 5.05, "direct_absorption_at_589_nm_per_μm": 0, "efficiency_of_an_ideal_solar_cell_0.5_μm_thick_by_direct_absorption_percent": 0.0}, "ground_state": {"method": "r²SCAN+rVV10", "program": "dft", "energy_above_hull_meV_per_atom": 194, "magnetic_order": "none"}, "notes_on_the_results": {"notes": ["Every transition is moved up by 1.11 eV, which makes the least direct gap 4.96 eV, as in HSE06. The band gap in HSE06 is 4.92 eV, and without phonons nothing is absorbed between the two.", "The transition across r²SCAN+rVV10's least direct gap, at the zone-boundary point k = (0, 0, 0.5), is weak: its Kane energy 2|p|²/m is 0.09 eV, as a mean over polarisations. The first transition at that point whose mean Kane energy is 1 eV or more lies 0.31 eV higher. But absorption is strong just above that gap, so the transition across the least direct gap doesn't describe the edge.", "The polarisations' onsets lie close together: their spread, from where one reaches 1 per μm to where all do, is 0.07 eV.", "Up to 12 eV, the mean ε₂, smoothed by 0.1 eV, has peaks of 7.1 at 5.6 eV, 2.1 at 7.8 eV, 1.0 at 9.2 eV and 1.7 at 10.6 eV.", "The remaining notes are on the crystal's structure and ground state.", "Its volume ends 6% smaller than in the measured structure from which it began. The calculation leaves out thermal and zero-point expansion."]}, "run_times": {"this_property": ["HSE06 single point with band energies (40 atoms, 16 k-points, bands at 9 k-points): 64 s on 16 vCPUs (Intel Xeon).", "r²SCAN+rVV10 single point with independent-particle optics (40 atoms, 54 k-points, 172 bands, k·p interpolation between the k-points): 1.9 min on 16 vCPUs (Intel Xeon).", "r²SCAN+rVV10 single point with independent-particle optics (40 atoms, 54 k-points, 1 k-point for the optics, 61 empty bands): 17 s on 16 vCPUs (AMD EPYC).", "Together these used 52 vCPU-minutes."]}}